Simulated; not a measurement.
{"formula": "Rb2NiIO6", "space_group": "C2/m", "property": "magnetic ground state among collinear orders", "method": {"name": "r²SCAN", "program": "dft", "known_error": "On insulators without a U in our tests, it told rightly whether a magnet has a net moment or is an antiferromagnet in 124 of 135, missed measured ordered moments by 0.4 μB on average, and gave an order to 9 of 22 that really have none. Its competing phases and elements may have used any of our builds. Put on one zero, their energies agreed within 0.13 meV per atom in nine of ten, but about one magnetic run in fifty ended in another state."}, "notes": ["The moments are spins alone, and a site's is that within a sphere whose radius is about 0.4 of its atom's shortest bond.", "A label such as O1 counts that element's sites, in the structure's order.", "The values with spin–orbit coupling rest on a further run, with no atom moved and the spins started along c. All the others leave it out."], "caution": "Some of these results are doubtful; see the notes after them.", "structure": {"cell": {"a": 10.738, "b": 6.043, "c": 5.151, "beta": 94.1}, "sites": [["Rb", "4i", 0.3299, 0, 0.7939], ["Ni", "2a", 0, 0, 0], ["I", "2c", 0, 0, 0.5], ["O", "4i", 0.1446, 0, 0.3202], ["O", "8j", 0.0611, 0.2062, 0.7606]], "relaxed_in": "r²SCAN", "starting_structure": "a calculated one from the Alexandria database"}, "values": {"magnetic_order": "antiferromagnetic", "kind_of_order_is_decided_in_this_method": true, "net_moment_μB_per_formula_unit": 0.0, "site_moments_μB": {"Ni": [0.81, -0.81], "O1": [0.12, -0.12]}, "with_spin_orbit": {"sizes_of_spin_moments_μB": {"Ni": 0.81}}, "without_it_on_the_same_k_points": {"sizes_of_spin_moments_μB": {"Ni": 0.81}}, "list_of_orders_from_another_structure_or_filling": [{"order": "the ground state's order (spins opposed in all of the Ni–Ni pairs at 5.15 Å, none at 6.04 Å and none at 6.16 Å)", "energy_meV_per_magnetic_atom": -1.9}, {"order": "spins opposed in all of the Ni–Ni pairs at 5.15 Å, none at 6.04 Å and all at 6.16 Å", "energy_meV_per_magnetic_atom": -1.8}, {"order": "spins opposed in none of the Ni–Ni pairs at 5.15 Å, all at 6.04 Å and half at 6.16 Å", "energy_meV_per_magnetic_atom": 0.0}, {"order": "parallel spins", "energy_meV_per_magnetic_atom": 0}]}, "ground_state": {"method": "r²SCAN", "program": "dft", "energy_above_hull_meV_per_atom": 69}, "notes_on_the_results": {"notes": ["By their coarse meshes of k-points, the list's energies can be several meV off.", "The runs in the list of orders had another structure, spin state or filling of the orbitals than the ground state, so their energies don't measure the coupling of its spins.", "The crystal's relaxation began in space group P-3m1 with 10 atoms in the primitive cell, and didn't keep that symmetry.", "Spins are opposed in all of the Ni–Ni pairs at 5.15 Å and in none at 6.04 Å. The spins form alternating (001) layers, 5.1 Å apart.", "This is the lowest state found from 13 collinear starts. The list's distances and energies, per Ni, are from rougher runs with fewer k-points, on one structure close to the final one. With the two compared states relaxed and with the full k-points, this state lies 1.9 meV per Ni below parallel spins. The list leaves out further states, from 0.0 up.", "The starting structure's symmetry leaves electrons in a partly filled degenerate level, so strains that split it were tried too, and led to this state.", "Parallel spins gain 213 meV per Ni on leaving the crystal's symmetry, under which the electrons share a degenerate level's orbitals equally. That comes from filling some of those orbitals rather than others, together with the distortion, and mostly from the filling if the atoms hardly move. The comparison of the orders allows for it.", "Without a U, the gap in r²SCAN of a compound with moments on an open d shell can be several times too narrow."]}}